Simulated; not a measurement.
{"defect": "interstitial O", "place": "0.6 Å into the amorphous HfO₂ from interface 2, amorphous In₃GaZn₂O₈ over amorphous HfO₂", "stack": "amorphous HfO₂ on amorphous In₃GaZn₂O₈", "series": ["interstitial O in a stack of amorphous HfO₂ on amorphous In₃GaZn₂O₈, by its depth at interface 2, amorphous In₃GaZn₂O₈ over amorphous HfO₂", "an interstitial at one place by the interface (at atom O186) in a stack of amorphous HfO₂ on amorphous In₃GaZn₂O₈, by its element"], "model": "The clean cell has 260 atoms and is 11.0 × 11.0 Å in the plane. It repeats 14 Å of amorphous In₃GaZn₂O₈ and 12 Å of amorphous HfO₂, with no vacuum. The periodic stack has 14 Å of amorphous In₃GaZn₂O₈ and 12 Å of amorphous HfO₂, with two abrupt interfaces and no hydrogen. Both glasses were melted and quenched together, with walls to keep their cations from mixing, on the learned potential NEP89, and then annealed on the learned potential PET-MAD, while a restraint kept the layers from polarising along the normal. This one was chosen from 8 that r²SCAN relaxed, by their energies, gaps, built-in fields and odd coordinations. It was quenched as InGaZnO₄, and In then replaced half of the Ga, evenly in depth and on the sites with more neighbours. r²SCAN aged it by keeping whichever of 812 local disturbances lowered it, and relaxed its atoms and its period at a fixed area. The glass rearranged on that replacement, with atoms moving by up to 2.3 Å, so a site may have other neighbours than in the InGaZnO₄ stack. The disorder of so small a cell leaves a built-in field of about 0.4 V/nm in the amorphous In₃GaZn₂O₈, in r²SCAN. It is one model of many possible local structures.", "method": "Plane-wave PAW DFT in our DFT code, with waves that fade out about a cutoff of 510 eV and end at 561, the one k-point (¼, ¼, ¼) and 0.01 eV of Gaussian smearing. The meta-GGA r²SCAN and the screened hybrid HSE06 each relaxed all the atoms, at a fixed lattice. The learned potential PET-MAD, which knows no charge, relaxed 80 starts near this site and proposed 30 forms. Rough neutral single points, and then the relaxed states' orbitals, suggested which charges could be stable with the Fermi level between about -0.2 and 3.9 eV on HSE06's scale below. No charge past ±4 was tried, nor past ±2 in a cell that differs from the clean one only by an O atom or an added H. r²SCAN relaxed the likeliest forms, and some that were built by rule, with the charge +2, +1, 0, −1 or −2. In each charge that it held, it also relaxed any new form among the lowest two that another learned potential found from those forms and 32 or more distortions. That search had two rounds, whose starts and forms are counted together, repeats included. The second had more and other distortions, and handed up to twice as many forms to r²SCAN. Where the added atom had taken a like atom's site, the atoms were numbered anew so that the interstitial comes last, if that centred the model of the images better or let a lower form at the same place count. HSE06 relaxed the lowest of them and further starts, with the charge 0, −1 or −2. Each charge's lowest state was then solved again, in every functional, with a free spin and a search for lower electronic states. A charge counts only if it stays at the defect. Its periodic images are removed by this study's own solution of Komsa and Pasquarello's model, with a Gaussian charge and a fitted dipole between layers of calculated permittivity, lined up at the far atoms. As a check, HSE06 relaxed each state again in a cell of twice the area, without that search. A layer's band edges are calculated apart, in the same functional on a k-mesh, and lined up by the potential at its inner atoms. They are the bulk material's, and lack a thin layer's confinement, though a monolayer's are those of the lone sheet. A crystal's have r²SCAN's shift from spin–orbit coupling, which nothing else has, and a glass's lie in the tails of its bands. No energy has vibrations or temperature.", "known_errors": "Against 10 measured levels of dangling bonds at Si and SiC under SiO₂, HSE06 was 0.58 eV off on average (28% of the gap). That failed our check, as it did no better between like cases than predicting no change. On Si its +1/0 levels were on average 0.31 eV too low (28%), and its 0/−1 levels 0.13 eV too high (12%). On SiC those of a C adatom over a second-layer C, which may not be the measured centre, were 2.01 eV too high (62%). Against 46 measured levels of main-group defects in bulk crystals, placed in the middle of such stacks' channels, HSE06 gave a value for 43, and was 0.13 eV off on average (7% of the gap). That missed our marks, but beat predicting no change between like cases. Against 24 measured levels of transition metals placed likewise, HSE06 was 0.18 eV off on average (13% of the gap). That passed our check. Against 9 measured levels in insulators, which are less surely assigned, HSE06 gave a value for 7, and was 0.54 eV off on average (8% of the insulator's calculated gap), mostly too low. That missed our marks, but beat predicting no change between like cases. Against 36 measured valence offsets at insulators, HSE06 was 0.73 eV off on average (36% of their size), mostly too low. That missed our marks, but beat predicting no change between like cases. HSE06's isotropic hyperfine couplings were a median of 22% from 9 measured ones. That missed our marks, but beat predicting no change between like cases. A 4×4 k-mesh moved r²SCAN's formation energies of seven defects by up to 0.03 eV (about 1%) in a stack on Si that is 12 Å wide, and a Si vacancy's by 0.18 eV (about 5%) in one of 11 Å. The search for forms had one round unless the method says two, and it can miss a lower one, above all in a glass. After one round, a harder search put some charge over 0.1 eV lower in r²SCAN in 18 of 70 random defects, by 0.55 eV on average (19% of those formation energies) and up to 1.3. After two, a third round did so in 8 of 50 others, by 0.47 eV on average (23% of those formation energies) and up to 1.0. A state with fewer than two unpaired electrons had our DFT code's light search for lower electronic states, and its standard one lowered none of 180 such states. In 139 defects, VASP's r²SCAN levels on the same structures differed by 0.02 eV on average (0.8% of the first layer's HSE06 gap).", "notes": ["In HSE06's charge −2 the stack has rebonded well beyond the defect, and an atom over 5 Å away has moved by over 1 Å. Its energy and levels include that rearrangement.", "In HSE06's charge −2 the added atom has pushed one of the stack's own over 2 Å away. The place given is the added atom's, and the trap may lie several Å from it.", "The defect may have further levels in its own layer's wider gap, since a charge whose orbital lies in the bands of amorphous In₃GaZn₂O₈ can't be kept on it here."], "conventions": "Edges, levels and orbitals count from each functional's own valence edge of amorphous In₃GaZn₂O₈, where that layer comes nearest to the defect. A formation energy has the Fermi level there, and exchanges atoms with O₂ molecules. Atoms keep their numbers in the clean stack. The near atoms' places count from the defect's centre, with z across the layers. Each is at its periodic image nearest that, so a bond may cross the cell's edge. An IAO charge is an atom's charge in our DFT code's intrinsic atomic orbitals. A distortion includes any shift of whole layers against each other, which so small a cell can exaggerate.", "band_edges_eV": {"HSE06": {"amorphous In₃GaZn₂O₈": {"valence": 0.0, "conduction": 2.26}, "amorphous HfO₂": {"valence": 0.04, "conduction": 5.6}}, "HISS": {"amorphous In₃GaZn₂O₈": {"valence": 0.0, "conduction": 3.19}, "amorphous HfO₂": {"valence": 0.04, "conduction": 6.4}}, "TASK": {"amorphous In₃GaZn₂O₈": {"valence": 0.0, "conduction": 2.07}, "amorphous HfO₂": {"valence": -0.14, "conduction": 5.18}}, "r²SCAN": {"amorphous In₃GaZn₂O₈": {"valence": 0.0, "conduction": 1.18}, "amorphous HfO₂": {"valence": -0.06, "conduction": 4.38}}}, "lowest held charges as the Fermi level rises through the gap of amorphous In₃GaZn₂O₈": {"HSE06": ["0", "−2"], "HISS": ["0", "−2"], "TASK": ["0", "−2"], "r²SCAN": ["0", "−2"]}, "charge_transition_levels": [{"charges": "0/−1", "eV": {"HSE06": 2.12, "HISS": 2.71, "TASK": 0.89, "r²SCAN": 0.97}, "against amorphous In₃GaZn₂O₈": {"in the gap": ["HSE06", "HISS", "TASK", "r²SCAN"]}, "in_HSE06": {"both_charges_can_be_the_lowest": false, "note": "The two charges differ in their bonds, so the distortion and any relaxation energy include that rebonding, which may have a barrier.", "from the edges of amorphous In₃GaZn₂O₈, eV": {"over_valence": 2.12, "under_conduction": 0.15}, "from the edges of amorphous HfO₂, eV": {"over_valence": 2.07, "under_conduction": 3.48}, "eV in a cell of twice the area": 2.08}}, {"charges": "0/−2", "eV": {"HSE06": 1.8, "HISS": 2.33, "TASK": 0.72, "r²SCAN": 0.83}, "against amorphous In₃GaZn₂O₈": {"in the gap": ["HSE06", "HISS", "TASK", "r²SCAN"]}, "in_HSE06": {"both_charges_can_be_the_lowest": true, "mass_weighted_distortion_angstrom_root_u": 11.0, "note": "The two charges differ in their bonds, so the distortion and any relaxation energy include that rebonding, which may have a barrier.", "from the edges of amorphous In₃GaZn₂O₈, eV": {"over_valence": 1.8, "under_conduction": 0.46}, "from the edges of amorphous HfO₂, eV": {"over_valence": 1.76, "under_conduction": 3.8}, "eV in a cell of twice the area": 1.83}}, {"charges": "−1/−2", "eV": {"HSE06": 1.49, "HISS": 1.96, "TASK": 0.54, "r²SCAN": 0.7}, "against amorphous In₃GaZn₂O₈": {"in the gap": ["HSE06", "HISS", "TASK", "r²SCAN"]}, "in_HSE06": {"both_charges_can_be_the_lowest": false, "mass_weighted_distortion_angstrom_root_u": 6.8, "note": "The two charges differ in their bonds, so the distortion and any relaxation energy include that rebonding, which may have a barrier.", "from the edges of amorphous In₃GaZn₂O₈, eV": {"over_valence": 1.49, "under_conduction": 0.78}, "from the edges of amorphous HfO₂, eV": {"over_valence": 1.45, "under_conduction": 4.11}, "at the fixed atoms of charge −1": {"vertical_level_eV": 3.31, "relaxation_energy_eV": 1.82}, "eV in a cell of twice the area": 1.57}}], "U = E(q+1) + E(q−1) − 2E(q), in eV, by q": {"−1": {"HSE06": -0.63, "HISS": -0.75, "TASK": -0.34, "r²SCAN": -0.27}}, "charge_states": [{"charge": "0", "formation_energy_eV": {"HSE06": 0.58, "HISS": 0.42, "r²SCAN": 0.48}, "in_HSE06": {"net_spin_moment_mu_B": 0, "atoms": [{"atom": "O261", "bonds_angstrom": {"O207": 1.438, "In31": 2.138, "Hf149": 2.16}, "bond_angles_degrees": [99.0, 116.8, 121.6], "iao_charge": -0.41}, {"atom": "In31", "bonds_angstrom": {"O62": 2.028, "O233": 2.063, "O75": 2.133, "O261": 2.138, "O111": 2.175}, "iao_charge": 1.19, "iao_charge_in_the_clean_stack": 1.17}, {"atom": "O207", "bonds_angstrom": {"O261": 1.438, "Hf150": 2.191, "In27": 2.209}, "bond_angles_degrees": [83.2, 120.2, 126.4], "iao_charge": -0.43, "iao_charge_in_the_clean_stack": -0.83}], "new_bonds_angstrom": {"In27–O240": 2.24, "In31–O261": 2.14, "Zn49–O99": 2.2, "Hf149–O261": 2.16, "O207–O261": 1.44}, "broken_bonds_angstrom": {"In31–O207": 3.07}, "largest_move_of_a_host_atom_angstrom": {"within 5 Å": 0.9, "beyond": 0.46}, "included_correction_for_periodic_images_eV": 0.0, "near_atoms_angstrom": {"O261": [0.0, 0.0, 0.0], "O207": [0.03, 1.18, 0.82], "In31": [-0.61, -1.81, 0.96], "Hf149": [1.93, 0.18, -0.94], "Hf150": [-1.11, 2.04, -0.84], "O61": [-2.47, 0.71, 0.07], "O108": [0.99, 1.91, -1.54], "O244": [1.57, -1.73, -1.34], "O238": [2.63, 0.09, 1.07], "O100": [-1.68, 0.81, -2.39], "O75": [-1.61, -0.73, 2.5], "O111": [-1.67, -2.44, -0.84], "Hf151": [-2.68, -0.65, -1.4], "O62": [1.22, -2.61, 1.3], "In27": [-0.59, 1.09, 2.93], "Zn46": [2.47, 1.88, 1.72], "O183": [1.98, 0.11, -3.04], "O233": [-1.93, -3.19, 1.75]}}, "change of HSE06's formation energy in a cell of twice the area, eV": -0.01, "higher_forms_without_the_electronic_search": {"HSE06": [{"eV_higher": 0.29, "net_spin_moment_mu_B": 0, "new_bonds_angstrom": {"Zn49–O261": 2.12, "Zn53–O67": 2.08, "Zn53–O261": 2.22, "O98–O261": 1.44, "O99–Hf149": 2.26, "O99–Hf162": 2.48, "Hf148–O261": 2.08}, "broken_bonds_angstrom": {"Zn53–O99": 3.36, "O86–Hf148": 3.02}}], "r²SCAN": [{"eV_higher": 0.21, "net_spin_moment_mu_B": 0, "new_bonds_angstrom": {"Zn49–O261": 2.11, "Zn53–O67": 2.08, "Zn53–O261": 2.22, "O98–O261": 1.47, "O99–Hf149": 2.28, "O99–Hf162": 2.44, "Hf148–O261": 2.09}, "broken_bonds_angstrom": {"Zn53–O99": 3.33, "O86–Hf148": 2.98}}, {"eV_higher": 0.63, "net_spin_moment_mu_B": 0, "new_bonds_angstrom": {"In5–O260": 2.39, "In24–O231": 2.19, "In27–O240": 2.24, "In36–O222": 2.27, "Zn44–O261": 2.22, "O67–O261": 1.49, "Hf144–O195": 2.54, "Hf152–O261": 2.05}, "broken_bonds_angstrom": {"In5–O195": 3.3, "In27–O207": 2.87, "Hf152–O231": 3.21}}, {"eV_higher": 0.83, "net_spin_moment_mu_B": 0, "new_bonds_angstrom": {"Zn44–O261": 2.01, "Hf169–O261": 2.18, "O186–O261": 1.48}, "broken_bonds_angstrom": {"Zn44–O186": 2.81, "Hf155–O238": 3.1}}, {"eV_higher": 1.17, "net_spin_moment_mu_B": 0, "new_bonds_angstrom": {"In35–O186": 2.32, "O94–O261": 1.48, "Hf141–O261": 2.12, "Hf169–O261": 2.05}}, {"eV_higher": 1.39, "net_spin_moment_mu_B": 0, "new_bonds_angstrom": {"In39–O110": 2.28, "Zn44–O261": 2.19, "Zn49–O261": 2.08, "Zn53–O261": 2.02, "O98–O261": 1.48}, "broken_bonds_angstrom": {"In32–O231": 2.51, "In39–O61": 2.9, "Zn44–O110": 3.75}}, {"eV_higher": 1.52, "net_spin_moment_mu_B": 0, "new_bonds_angstrom": {"Zn44–O261": 2.28, "Zn53–O261": 2.04, "O67–O261": 1.45, "O94–Hf176": 2.38, "Hf141–O261": 2.15}, "broken_bonds_angstrom": {"Zn53–O94": 2.67}}, {"eV_higher": 1.86, "net_spin_moment_mu_B": 2, "new_bonds_angstrom": {"In31–O244": 2.13, "Zn44–O261": 1.94, "Zn49–O99": 2.14, "Zn53–O67": 2.1, "Hf149–O186": 2.25, "Hf155–O261": 2.08, "Hf169–O261": 2.05, "Hf175–O186": 2.2}, "broken_bonds_angstrom": {"Zn44–O186": 4.53, "Hf155–O186": 2.83, "Hf169–O208": 3.16, "Hf175–O244": 3.02}}]}}, {"charge": "−1", "formation_energy_eV": {"HSE06": 2.7, "HISS": 3.13, "r²SCAN": 1.44}, "in_HSE06": {"net_spin_moment_mu_B": 1, "atoms": [{"atom": "O261", "bonds_angstrom": {"In31": 2.104, "Hf149": 2.161, "Hf151": 2.394, "Hf150": 2.454}, "bond_angles_degrees": [79.5, 90.2, 93.5, 110.7, 131.7, 156.4], "iao_charge": -0.66}, {"atom": "O207", "bonds_angstrom": {"Hf150": 2.168, "In27": 2.175, "Hf149": 2.459}, "bond_angles_degrees": [93.2, 120.1, 143.7], "iao_charge": -0.62, "iao_charge_in_the_clean_stack": -0.83}, {"atom": "In31", "bonds_angstrom": {"O62": 2.038, "O233": 2.083, "O261": 2.104, "O75": 2.137, "O111": 2.256}, "iao_charge": 1.18, "iao_charge_in_the_clean_stack": 1.17}], "new_bonds_angstrom": {"In27–O240": 2.33, "In31–O261": 2.1, "Zn49–O99": 2.16, "Hf149–O261": 2.16, "Hf150–O261": 2.45, "Hf151–O261": 2.39}, "broken_bonds_angstrom": {"In31–O207": 3.08}, "largest_move_of_a_host_atom_angstrom": {"within 5 Å": 0.91, "beyond": 0.5}, "hirshfeld_spins": {"O207": 0.57, "O261": 0.37}, "hyperfine_couplings_MHz": [{"atom": "O207", "isotope": "O-17", "isotropic": -66.3, "principal_values": [-262.8, 31.2, 32.7]}, {"atom": "O261", "isotope": "O-17", "isotropic": -65.0, "principal_values": [-197.6, 0.1, 2.5]}, {"atom": "In27", "isotope": "In-115", "isotropic": -73.7, "principal_values": [-76.5, -73.7, -71.0]}, {"atom": "O81", "isotope": "O-17", "isotropic": -6.2, "principal_values": [-13.4, -2.6, -2.5]}], "localised_orbitals": [{"eV": 3.07, "spin": "down", "filling": 0.0, "share_on_the_near_atoms": 0.89, "largest_shares": {"O207": 0.5, "O261": 0.33}}], "included_correction_for_periodic_images_eV": 0.05, "near_atoms_angstrom": {"O261": [-0.34, -0.32, -0.62], "O207": [0.17, 1.21, 0.77], "Hf149": [1.74, 0.2, -0.83], "In31": [-0.6, -1.77, 0.89], "Hf150": [-1.1, 2.01, -0.8], "O61": [-2.51, 0.74, 0.14], "O108": [0.96, 1.97, -1.55], "O244": [1.74, -1.75, -1.34], "O238": [2.61, 0.05, 1.1], "Hf151": [-2.6, -0.65, -1.34], "O75": [-1.59, -0.72, 2.46], "In27": [-0.56, 1.1, 2.81], "O62": [1.21, -2.6, 1.29], "O100": [-1.82, 0.9, -2.41], "O111": [-1.78, -2.57, -0.86], "O183": [1.89, 0.14, -2.98], "Zn46": [2.46, 1.87, 1.73], "O233": [-1.9, -3.16, 1.72]}}, "change of HSE06's formation energy in a cell of twice the area, eV": -0.05, "higher_forms_without_the_electronic_search": {"HSE06": [{"eV_higher": 0.42, "net_spin_moment_mu_B": 1, "new_bonds_angstrom": {"In24–O231": 2.28, "In27–O240": 2.36, "In31–O244": 2.11, "In36–O222": 2.38, "Zn44–O261": 1.98, "Zn46–O207": 2.06, "Zn49–O99": 2.13, "Zn50–O125": 2.16, "Hf149–O186": 2.03, "Hf150–O244": 2.51, "Hf151–O244": 2.17, "Hf155–O261": 2.09, "Hf169–O261": 2.1, "Hf175–O186": 2.13}, "broken_bonds_angstrom": {"In31–O207": 3.14, "Zn44–O186": 4.79, "Zn46–O96": 2.43, "Hf152–O231": 3.1, "Hf155–O186": 3.49, "Hf169–O244": 4.11, "Hf175–O244": 3.64}}, {"eV_higher": 1.17, "net_spin_moment_mu_B": 1, "new_bonds_angstrom": {"In31–O244": 2.13, "Zn49–O99": 2.15, "Zn53–O67": 2.11, "Hf149–O261": 2.22, "Hf169–O261": 2.14, "Hf175–O261": 2.19}, "broken_bonds_angstrom": {"Hf169–O208": 3.12, "Hf175–O244": 2.97}}], "r²SCAN": [{"eV_higher": 1.1, "net_spin_moment_mu_B": 1, "new_bonds_angstrom": {"In31–O244": 2.13, "Zn49–O99": 2.16, "Hf149–O261": 2.24, "Hf169–O261": 2.14, "Hf175–O261": 2.18}, "broken_bonds_angstrom": {"Hf169–O208": 3.16, "Hf175–O244": 3.01}}, {"eV_higher": 1.35, "net_spin_moment_mu_B": 1, "new_bonds_angstrom": {"In35–O261": 2.36, "Hf141–O186": 2.81, "Hf149–O261": 2.28, "Hf155–O261": 2.04, "Hf169–O261": 2.11}, "broken_bonds_angstrom": {"Hf155–O238": 3.28}}]}}, {"charge": "−2", "formation_energy_eV": {"HSE06": 4.19, "HISS": 5.09, "r²SCAN": 2.15}, "in_HSE06": {"net_spin_moment_mu_B": 0, "atoms": [{"atom": "O261", "bonds_angstrom": {"Zn44": 1.983, "Hf169": 2.005, "Hf155": 2.079}, "bond_angles_degrees": [107.4, 122.9, 129.6], "iao_charge": -0.9}, {"atom": "In31", "bonds_angstrom": {"O62": 2.049, "O244": 2.111, "O75": 2.115, "O233": 2.147, "O111": 2.318}, "iao_charge": 1.16, "iao_charge_in_the_clean_stack": 1.17}, {"atom": "O207", "bonds_angstrom": {"Zn46": 2.115, "In27": 2.139, "Hf150": 2.176, "Hf149": 2.33}, "bond_angles_degrees": [84.4, 91.5, 91.5, 114.0, 136.7, 145.2], "iao_charge": -0.93, "iao_charge_in_the_clean_stack": -0.83}, {"atom": "Zn44", "bonds_angstrom": {"O231": 1.964, "O261": 1.983, "O134": 2.026, "O110": 2.132, "O230": 2.248}, "iao_charge": 1.53, "iao_charge_in_the_clean_stack": 1.53}, {"atom": "O186", "bonds_angstrom": {"Hf169": 2.016, "Hf149": 2.033, "Hf175": 2.106}, "bond_angles_degrees": [106.2, 115.7, 137.1], "iao_charge": -0.74, "iao_charge_in_the_clean_stack": -0.9}, {"atom": "Zn46", "bonds_angstrom": {"O99": 1.934, "O81": 1.988, "O238": 1.989, "O207": 2.115}, "bond_angles_degrees": [80.6, 85.7, 109.8, 115.2, 122.2, 122.3], "iao_charge": 1.49, "iao_charge_in_the_clean_stack": 1.48}, {"atom": "O96", "bonds_angstrom": {"Zn52": 1.923, "Zn50": 1.956, "Zn49": 1.958}, "bond_angles_degrees": [88.9, 107.6, 149.4], "iao_charge": -1.38, "iao_charge_in_the_clean_stack": -1.39}, {"atom": "Zn53", "bonds_angstrom": {"O110": 1.907, "O204": 1.91, "O94": 1.952, "O67": 2.196}, "bond_angles_degrees": [81.5, 87.8, 98.1, 113.0, 119.3, 127.7], "iao_charge": 1.51, "iao_charge_in_the_clean_stack": 1.51}], "new_bonds_angstrom": {"In24–O231": 2.26, "In27–O240": 2.39, "In31–O244": 2.11, "In36–O222": 2.36, "Zn44–O261": 1.98, "Zn46–O207": 2.12, "Zn49–O99": 2.12, "Hf149–O186": 2.03, "Hf150–O244": 2.49, "Hf151–O244": 2.17, "Hf155–O261": 2.08, "Hf169–O261": 2.0, "Hf175–O186": 2.11}, "broken_bonds_angstrom": {"In31–O207": 3.13, "Zn44–O186": 4.77, "Zn46–O96": 2.35, "Zn53–O99": 2.42, "Hf152–O231": 3.07, "Hf155–O186": 3.52, "Hf169–O244": 4.13, "Hf175–O244": 3.63}, "largest_move_of_a_host_atom_angstrom": {"within 5 Å": 2.77, "beyond": 2.31}, "included_correction_for_periodic_images_eV": 0.18, "near_atoms_angstrom": {"O244": [-0.42, -0.44, -0.82], "O207": [0.34, 1.28, 0.81], "Hf149": [1.66, 0.18, -0.77], "In31": [-0.63, -1.69, 0.87], "Hf150": [-1.03, 1.97, -0.73], "O61": [-2.46, 0.71, 0.2], "O108": [0.95, 1.97, -1.55], "O186": [1.81, -1.77, -1.33], "O238": [2.67, 0.04, 1.11], "Hf151": [-2.51, -0.65, -1.34], "O75": [-1.57, -0.67, 2.46], "In27": [-0.53, 1.16, 2.76], "O62": [1.17, -2.56, 1.29], "O100": [-1.84, 0.94, -2.39], "O111": [-1.78, -2.65, -0.91], "Zn46": [2.19, 1.9, 1.62], "O183": [1.87, 0.14, -2.96], "O233": [-2.01, -3.1, 1.72], "O81": [1.16, 2.33, 3.26], "Hf175": [1.72, -1.79, -3.43], "Hf169": [2.31, -3.52, -0.46], "O99": [2.85, 3.44, 0.64], "O261": [3.9, -2.71, 0.46], "Hf155": [5.02, -1.03, -0.06], "Zn50": [4.8, 0.63, 2.59], "O96": [3.98, 2.34, 3.07], "O134": [3.0, -3.21, 3.4], "O230": [5.11, -1.2, 2.02], "Zn49": [3.43, 4.14, 2.55], "Zn44": [4.61, -3.38, 2.18], "O94": [3.5, -5.13, -1.09], "O231": [-4.54, -3.43, 2.85], "O204": [-5.28, 3.58, -0.67], "O67": [-4.88, -4.6, -0.64], "Zn53": [4.68, 4.94, 0.16], "Zn52": [5.26, 2.51, 4.5], "O110": [4.72, 5.5, 1.98]}}, "change of HSE06's formation energy in a cell of twice the area, eV": 0.04, "higher_forms_without_the_electronic_search": {"HSE06": [{"eV_higher": 0.06, "net_spin_moment_mu_B": 0, "new_bonds_angstrom": {"In31–O261": 2.11, "Zn46–O207": 2.11, "Zn49–O99": 2.13, "Hf149–O261": 2.18, "Hf150–O261": 2.47, "Hf151–O261": 2.17}, "broken_bonds_angstrom": {"In31–O207": 3.11, "Zn46–O96": 2.37}}], "r²SCAN": [{"eV_higher": 0.05, "net_spin_moment_mu_B": 0, "new_bonds_angstrom": {"In31–O261": 2.13, "Zn46–O207": 2.11, "Zn49–O99": 2.15, "Hf149–O261": 2.18, "Hf150–O261": 2.45, "Hf151–O261": 2.18}, "broken_bonds_angstrom": {"In31–O207": 3.06, "Zn46–O96": 2.34}}, {"eV_higher": 1.08, "net_spin_moment_mu_B": 0, "new_bonds_angstrom": {"In27–O240": 2.26, "In31–O61": 2.38, "In31–O261": 2.01, "Zn46–O207": 2.03, "Zn49–O99": 2.08, "Zn53–O67": 2.1, "Zn54–O96": 2.29, "Hf149–O261": 2.05, "Hf169–O261": 2.22}, "broken_bonds_angstrom": {"In31–O111": 2.92, "In39–O61": 2.58, "Zn46–O96": 2.77, "Zn53–O99": 2.5, "O108–Hf148": 3.22, "Hf169–O208": 3.39}}, {"eV_higher": 1.33, "net_spin_moment_mu_B": 0, "new_bonds_angstrom": {"In31–O244": 2.13, "Zn44–O261": 1.9, "Zn49–O99": 2.13, "Hf149–O186": 2.14, "Hf155–O261": 2.06, "Hf169–O261": 2.03, "Hf175–O186": 2.46}, "broken_bonds_angstrom": {"Zn44–O186": 4.35}}, {"eV_higher": 1.82, "net_spin_moment_mu_B": 0, "new_bonds_angstrom": {"In35–O261": 2.31, "Zn50–O125": 2.11, "Zn50–O238": 2.25, "O94–Hf176": 2.73, "Hf141–O186": 2.34, "Hf149–O261": 2.12, "Hf155–O261": 2.04, "Hf169–O261": 2.08}, "broken_bonds_angstrom": {"Hf155–O238": 3.24}}]}}], "to_add_to_HSE06's_formation_energies_eV": {"with O from amorphous HfO₂ that is in equilibrium with the element Hf": 5.2}, "agreement_of_the_functionals": {"formation_energies_of_one_sign": "3 of 3"}, "run_times": ["r²SCAN relaxation in our DFT code, 25 runs (260 to 261 atoms): 135 to 1,051 s each on 16 vCPUs (AMD EPYC, AMD EPYC 9755, Intel Xeon, Intel Xeon 6975P-C).", "search of the defect's forms with the learned potential PET-MAD, 2 runs (261 atoms): 379 to 414 s each on 16 vCPUs (Intel Xeon).", "r²SCAN single point with a search for lower states in our DFT code, 5 runs (260 to 261 atoms): 194 to 763 s each on 32 vCPUs (AMD EPYC, Intel Xeon).", "r²SCAN rough single points on the proposed forms in our DFT code, 5 runs (261 atoms): 190 to 836 s each on 16 vCPUs (AMD EPYC, Intel Xeon, Intel Xeon 6975P-C).", "relaxations with a learned potential, and not DFT, 6 runs (261 atoms): 8 to 19 s each on one shared H100.", "HSE06 relaxation in our DFT code (260 atoms): 35 s on one H200.", "HSE06 single point with a search for lower states in our DFT code, 4 runs (260 to 261 atoms): 1,199 to 2,725 s each on 32 vCPUs (AMD EPYC, Intel Xeon).", "HSE06 relaxation in our DFT code, 6 runs (261 atoms): 350 to 2,225 s each on 32 vCPUs (AMD EPYC, Intel Xeon).", "r²SCAN relaxation in our DFT code, 2 runs (260 to 261 atoms): 19 to 21 s each on one H100.", "r²SCAN single point with a search for lower states in our DFT code, 2 runs (261 atoms): 20 to 21 s each on one H100.", "HSE06 relaxation in our DFT code, 6 runs (261 to 521 atoms): 27 to 169 s each on one H100.", "HSE06 single point with a search for lower states in our DFT code, 3 runs (261 atoms): 66 to 73 s each on one H100.", "HISS single point with a search for lower states in our DFT code, 3 runs (261 atoms): 87 to 103 s each on one H100.", "HISS single point with a search for lower states in our DFT code (260 atoms): 1,479 s on 32 vCPUs (AMD EPYC).", "TASK single point with a search for lower states in our DFT code, 3 runs (261 atoms): 21 to 26 s each on one H100.", "TASK single point with a search for lower states in our DFT code (260 atoms): 177 s on 32 vCPUs (AMD EPYC)."]}